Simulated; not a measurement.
{"material": "amorphous Zr₀.₉La₀.₁O₁.₉₅ on GaN", "family": "amorphous insulators on GaN and silicon carbide", "design": {"channel": "GaN", "host": "Zr", "guest": "La", "share": 0.1, "nitrogen": 0}, "what": "one periodic stack of amorphous Zr₀.₉La₀.₁O₁.₉₅ and GaN(0001), with two interfaces", "formula": "Ga120La4Zr32H18N120O79", "method": "Quenched from the melt with the learned potential PET-MAD, and partly relaxed in r²SCAN with the channel's inner planes held. The barriers use this stack's line-up, HSE06 edges for the channel, and dielectric-dependent PBE0 edges for the vibrating glass. The channel is two mirrored halves, whose backs are capped with hydrogen and face each other across a gap.", "check_against_measurements": {"summary": "Barriers for holes were compared with 18 photoemission values from three groups, mostly of simple oxides on GaN. A change of insulator within one group's values was 0.63 eV off, against 1.03 eV for predicting no change, but among the metal oxides alone it was hardly better than predicting no change. Barriers for electrons failed the same check (1.6 eV off, no better than no change), and oxynitrides, the interface's own dipole and the other properties are unchecked.", "properties": {"barrier for holes": {"bar": "missed, with an error in a change of 0.63 eV, where 0.5 was allowed and predicting no change gives 1.03", "least_change_taken_as_resolved": "0.65 eV"}}, "failed": {"barrier for electrons": "an error in a change of 1.63 eV, against a bar of 0.50 and 1.60 for predicting no change"}}, "known_limit": "Against 12 measured cases on GaN and SiC, ten of this method's conduction edges were within about 0.8 eV, as often high as low. MgO's was about 3 eV too low, and that of an oxide of Al and Ti 1.5 eV too high. So a change in the barrier for electrons between insulators was no better than predicting none.", "caveats": ["By our own rule, a cell is partly crystallised if its cations' strongest Bragg peak is over half a perfect crystal's. Glassy ones have 0.15 to 0.4 of it, and some lie between.", "The hybrid's gaps of these glasses can miss those of real films by about 2 eV either way. Silica's is 9.9 eV against a measured 8.9 (Afanas'ev and Stesmans, 2000), and MgO's barriers on GaN are 2.3 eV for holes and 0.1 for electrons, against a measured 1.2 and 2.8 (Supardan and colleagues, 2019)."], "against_photoemission": "This very pair wasn't compared. In the check's ZrO₂ on GaN, the insulator's conduction edge over the channel's valence edge is 0.32 eV below one group's measured value, and the barrier for holes is 0.75 eV above one group's measured value. This design may miss by another amount.", "quench_ps": 13.8, "partly_crystallised": false, "strongest_bragg_peak_of_the_cations": 0.292, "barriers_ev": {"electrons": 1.434, "holes": 0.972}, "r2scan_gap_at_one_k_point_ev": 2.387, "largest_force_left_ev_angstrom": 0.117, "structure_from_learned_potential": {"lattice_angstrom": [[9.567, 5.524, 0.0], [-9.567, 5.524, 0.0], [0.0, 0.0, 46.539]], "sites_fractional": [["Ga", 0.0044, 0.4996, 0.6011], ["Ga", 0.1655, 0.8325, 0.6024], ["Ga", 0.0008, 0.9971, 0.6037], ["Ga", 0.1678, 0.3325, 0.6046], ["Ga", 0.3321, 0.6608, 0.6032], ["Ga", 0.3356, 0.1667, 0.6031], ["Ga", 0.5013, 0.4973, 0.6051], ["Ga", 0.6662, 0.8263, 0.6019], ["Ga", 0.5022, 0.9985, 0.6016], ["Ga", 0.6655, 0.3298, 0.6001], ["Ga", 0.8342, 0.6593, 0.6024], ["Ga", 0.833, 0.1663, 0.6014], ["N", 0.1695, 0.6677, 0.5887], ["N", 0.3337, 0.9996, 0.5892], ["N", 0.1673, 0.1654, 0.5904], ["N", 0.3352, 0.497, 0.5899], ["N", 0.4995, 0.8287, 0.5897], ["N", 0.4995, 0.3332, 0.5888], ["N", 0.6671, 0.6606, 0.5892], ["N", 0.8332, 0.9962, 0.5891], ["N", 0.6657, 0.1631, 0.5877], ["N", 0.8356, 0.4952, 0.588], ["N", 0.9984, 0.8301, 0.5896], ["N", 0.0034, 0.3316, 0.589], ["Ga", 0.1674, 0.6672, 0.5469], ["Ga", 0.3333, 0.0003, 0.5471], ["Ga", 0.1667, 0.1668, 0.5478], ["Ga", 0.3338, 0.4994, 0.5477], ["Ga", 0.4998, 0.8324, 0.5472], ["Ga", 0.4995, 0.3338, 0.547], ["Ga", 0.6663, 0.6652, 0.5473], ["Ga", 0.8335, 0.9992, 0.5472], ["Ga", 0.6666, 0.166, 0.5462], ["Ga", 0.8339, 0.4997, 0.5465], ["Ga", 0.9997, 0.8331, 0.5473], ["Ga", 0.001, 0.3331, 0.547], ["N", 0.0, 0.5, 0.5333], ["N", 0.1667, 0.8333, 0.5333], ["N", 0.0, 0.0, 0.5333], ["N", 0.1667, 0.3333, 0.5333], ["N", 0.3333, 0.6667, 0.5333], ["N", 0.3333, 0.1667, 0.5333], ["N", 0.5, 0.5, 0.5333], ["N", 0.6667, 0.8333, 0.5333], ["N", 0.5, 0.0, 0.5333], ["N", 0.6667, 0.3333, 0.5333], ["N", 0.8333, 0.6667, 0.5333], ["N", 0.8333, 0.1667, 0.5333], ["Ga", 0.0, 0.5, 0.4913], ["Ga", 0.1667, 0.8333, 0.4913], ["Ga", 0.0, 0.0, 0.4913], ["Ga", 0.1667, 0.3333, 0.4913], ["Ga", 0.3333, 0.6667, 0.4913], ["Ga", 0.3333, 0.1667, 0.4913], ["Ga", 0.5, 0.5, 0.4913], ["Ga", 0.6667, 0.8333, 0.4913], ["Ga", 0.5, 0.0, 0.4913], ["Ga", 0.6667, 0.3333, 0.4913], ["Ga", 0.8333, 0.6667, 0.4913], ["Ga", 0.8333, 0.1667, 0.4913], ["N", 0.1667, 0.6667, 0.4775], ["N", 0.3333, 1.0, 0.4775], ["N", 0.1667, 0.1667, 0.4775], ["N", 0.3333, 0.5, 0.4775], ["N", 0.5, 0.8333, 0.4775], ["N", 0.5, 0.3333, 0.4775], ["N", 0.6667, 0.6667, 0.4775], ["N", 0.8333, 1.0, 0.4775], ["N", 0.6667, 0.1667, 0.4775], ["N", 0.8333, 0.5, 0.4775], ["N", 0.0, 0.8333, 0.4775], ["N", 1.0, 0.3333, 0.4775], ["Ga", 0.1667, 0.6667, 0.4355], ["Ga", 0.3333, 1.0, 0.4355], ["Ga", 0.1667, 0.1667, 0.4355], ["Ga", 0.3333, 0.5, 0.4355], ["Ga", 0.5, 0.8333, 0.4355], ["Ga", 0.5, 0.3333, 0.4355], ["Ga", 0.6667, 0.6667, 0.4355], ["Ga", 0.8333, 1.0, 0.4355], ["Ga", 0.6667, 0.1667, 0.4355], ["Ga", 0.8333, 0.5, 0.4355], ["Ga", 0.0, 0.8333, 0.4355], ["Ga", 1.0, 0.3333, 0.4355], ["N", 0.0, 0.5, 0.4217], ["N", 0.1667, 0.8333, 0.4217], ["N", 0.0, 0.0, 0.4217], ["N", 0.1667, 0.3333, 0.4217], ["N", 0.3333, 0.6667, 0.4217], ["N", 0.3333, 0.1667, 0.4217], ["N", 0.5, 0.5, 0.4217], ["N", 0.6667, 0.8333, 0.4217], ["N", 0.5, 0.0, 0.4217], ["N", 0.6667, 0.3333, 0.4217], ["N", 0.8333, 0.6667, 0.4217], ["N", 0.8333, 0.1667, 0.4217], ["Ga", 0.0, 0.5, 0.3797], ["Ga", 0.1667, 0.8333, 0.3797], ["Ga", 0.0, 0.0, 0.3797], ["Ga", 0.1667, 0.3333, 0.3797], ["Ga", 0.3333, 0.6667, 0.3797], ["Ga", 0.3333, 0.1667, 0.3797], ["Ga", 0.5, 0.5, 0.3797], ["Ga", 0.6667, 0.8333, 0.3797], ["Ga", 0.5, 0.0, 0.3797], ["Ga", 0.6667, 0.3333, 0.3797], ["Ga", 0.8333, 0.6667, 0.3797], ["Ga", 0.8333, 0.1667, 0.3797], ["N", 0.1667, 0.6667, 0.3659], ["N", 0.3333, 1.0, 0.3659], ["N", 0.1667, 0.1667, 0.3659], ["N", 0.3333, 0.5, 0.3659], ["N", 0.5, 0.8333, 0.3659], ["N", 0.5, 0.3333, 0.3659], ["N", 0.6667, 0.6667, 0.3659], ["N", 0.8333, 1.0, 0.3659], ["N", 0.6667, 0.1667, 0.3659], ["N", 0.8333, 0.5, 0.3659], ["N", 0.0, 0.8333, 0.3659], ["N", 1.0, 0.3333, 0.3659], ["H", 0.3333, 1.0, 0.344], ["H", 0.1667, 0.1667, 0.344], ["H", 0.3333, 0.5, 0.344], ["H", 0.5, 0.8333, 0.344], ["H", 0.6667, 0.6667, 0.344], ["H", 0.6667, 0.1667, 0.344], ["H", 0.8333, 0.5, 0.344], ["H", 0.0, 0.8333, 0.344], ["H", 1.0, 0.3333, 0.344], ["Ga", 0.9983, 0.4976, 0.9989], ["Ga", 0.1631, 0.8273, 0.9989], ["Ga", 0.0032, 0.0013, 0.0009], ["Ga", 0.1725, 0.3355, 0.0003], ["Ga", 0.334, 0.6647, 0.9999], ["Ga", 0.3419, 0.1709, 0.0034], ["Ga", 0.5017, 0.5028, 0.9991], ["Ga", 0.6716, 0.8348, 0.9986], ["Ga", 0.497, 0.9954, 0.0011], ["Ga", 0.6695, 0.3288, 0.9993], ["Ga", 0.8341, 0.6666, 0.0013], ["Ga", 0.837, 0.1651, 1.0], ["N", 0.1656, 0.6626, 0.0134], ["N", 0.3294, 0.9954, 0.0141], ["N", 0.1708, 0.1679, 0.0144], ["N", 0.3363, 0.5016, 0.0143], ["N", 0.5025, 0.8311, 0.013], ["N", 0.5095, 0.3404, 0.0142], ["N", 0.6682, 0.6683, 0.0138], ["N", 0.8358, 0.9997, 0.014], ["N", 0.6671, 0.1614, 0.0138], ["N", 0.833, 0.4975, 0.0135], ["N", 0.0019, 0.8337, 0.0137], ["N", 0.0034, 0.3341, 0.013], ["Ga", 0.1664, 0.6659, 0.0554], ["Ga", 0.3322, 0.9985, 0.056], ["Ga", 0.1669, 0.167, 0.0561], ["Ga", 0.3341, 0.5003, 0.0558], ["Ga", 0.5008, 0.8327, 0.0554], ["Ga", 0.5025, 0.3357, 0.056], ["Ga", 0.6666, 0.667, 0.0555], ["Ga", 0.8332, 0.9997, 0.0557], ["Ga", 0.6669, 0.1662, 0.0557], ["Ga", 0.8332, 0.4993, 0.0556], ["Ga", 0.0008, 0.8336, 0.0558], ["Ga", 0.0007, 0.3338, 0.0554], ["N", 0.0, 0.5, 0.0696], ["N", 0.1667, 0.8333, 0.0696], ["N", 0.0, 0.0, 0.0696], ["N", 0.1667, 0.3333, 0.0696], ["N", 0.3333, 0.6667, 0.0696], ["N", 0.3333, 0.1667, 0.0696], ["N", 0.5, 0.5, 0.0696], ["N", 0.6667, 0.8333, 0.0696], ["N", 0.5, 0.0, 0.0696], ["N", 0.6667, 0.3333, 0.0696], ["N", 0.8333, 0.6667, 0.0696], ["N", 0.8333, 0.1667, 0.0696], ["Ga", 0.0, 0.5, 0.1116], ["Ga", 0.1667, 0.8333, 0.1116], ["Ga", 0.0, 0.0, 0.1116], ["Ga", 0.1667, 0.3333, 0.1116], ["Ga", 0.3333, 0.6667, 0.1116], ["Ga", 0.3333, 0.1667, 0.1116], ["Ga", 0.5, 0.5, 0.1116], ["Ga", 0.6667, 0.8333, 0.1116], ["Ga", 0.5, 0.0, 0.1116], ["Ga", 0.6667, 0.3333, 0.1116], ["Ga", 0.8333, 0.6667, 0.1116], ["Ga", 0.8333, 0.1667, 0.1116], ["N", 0.1667, 0.6667, 0.1254], ["N", 0.3333, 1.0, 0.1254], ["N", 0.1667, 0.1667, 0.1254], ["N", 0.3333, 0.5, 0.1254], ["N", 0.5, 0.8333, 0.1254], ["N", 0.5, 0.3333, 0.1254], ["N", 0.6667, 0.6667, 0.1254], ["N", 0.8333, 1.0, 0.1254], ["N", 0.6667, 0.1667, 0.1254], ["N", 0.8333, 0.5, 0.1254], ["N", 0.0, 0.8333, 0.1254], ["N", 1.0, 0.3333, 0.1254], ["Ga", 0.1667, 0.6667, 0.1674], ["Ga", 0.3333, 1.0, 0.1674], ["Ga", 0.1667, 0.1667, 0.1674], ["Ga", 0.3333, 0.5, 0.1674], ["Ga", 0.5, 0.8333, 0.1674], ["Ga", 0.5, 0.3333, 0.1674], ["Ga", 0.6667, 0.6667, 0.1674], ["Ga", 0.8333, 1.0, 0.1674], ["Ga", 0.6667, 0.1667, 0.1674], ["Ga", 0.8333, 0.5, 0.1674], ["Ga", 0.0, 0.8333, 0.1674], ["Ga", 1.0, 0.3333, 0.1674], ["N", 0.0, 0.5, 0.1812], ["N", 0.1667, 0.8333, 0.1812], ["N", 0.0, 0.0, 0.1812], ["N", 0.1667, 0.3333, 0.1812], ["N", 0.3333, 0.6667, 0.1812], ["N", 0.3333, 0.1667, 0.1812], ["N", 0.5, 0.5, 0.1812], ["N", 0.6667, 0.8333, 0.1812], ["N", 0.5, 0.0, 0.1812], ["N", 0.6667, 0.3333, 0.1812], ["N", 0.8333, 0.6667, 0.1812], ["N", 0.8333, 0.1667, 0.1812], ["Ga", 0.0, 0.5, 0.2232], ["Ga", 0.1667, 0.8333, 0.2232], ["Ga", 0.0, 0.0, 0.2232], ["Ga", 0.1667, 0.3333, 0.2232], ["Ga", 0.3333, 0.6667, 0.2232], ["Ga", 0.3333, 0.1667, 0.2232], ["Ga", 0.5, 0.5, 0.2232], ["Ga", 0.6667, 0.8333, 0.2232], ["Ga", 0.5, 0.0, 0.2232], ["Ga", 0.6667, 0.3333, 0.2232], ["Ga", 0.8333, 0.6667, 0.2232], ["Ga", 0.8333, 0.1667, 0.2232], ["N", 0.1667, 0.6667, 0.237], ["N", 0.3333, 1.0, 0.237], ["N", 0.1667, 0.1667, 0.237], ["N", 0.3333, 0.5, 0.237], ["N", 0.5, 0.8333, 0.237], ["N", 0.5, 0.3333, 0.237], ["N", 0.6667, 0.6667, 0.237], ["N", 0.8333, 1.0, 0.237], ["N", 0.6667, 0.1667, 0.237], ["N", 0.8333, 0.5, 0.237], ["N", 0.0, 0.8333, 0.237], ["N", 1.0, 0.3333, 0.237], ["H", 0.3333, 1.0, 0.2589], ["H", 0.1667, 0.1667, 0.2589], ["H", 0.3333, 0.5, 0.2589], ["H", 0.5, 0.8333, 0.2589], ["H", 0.6667, 0.6667, 0.2589], ["H", 0.6667, 0.1667, 0.2589], ["H", 0.8333, 0.5, 0.2589], ["H", 0.0, 0.8333, 0.2589], ["H", 1.0, 0.3333, 0.2589], ["Zr", 0.3372, 0.5137, 0.9309], ["Zr", 0.132, 0.5598, 0.8836], ["O", 0.6613, 0.3129, 0.6397], ["O", 0.5741, 0.5688, 0.7038], ["Zr", 0.6818, 0.6696, 0.9336], ["O", 0.5087, 0.5016, 0.6453], ["O", 0.8841, 0.6186, 0.7866], ["O", 0.7869, 0.4247, 0.8469], ["Zr", 0.1631, 0.2824, 0.8797], ["Zr", 0.3183, 0.3177, 0.6729], ["Zr", 0.875, 0.3173, 0.8331], ["O", 0.5991, 0.201, 0.7428], ["O", 0.4974, 0.216, 0.7999], ["La", 0.2787, 0.0142, 0.8736], ["Zr", 0.2974, 0.1783, 0.8116], ["O", 0.0519, 0.4169, 0.8027], ["O", 0.4926, 0.9228, 0.7905], ["O", 0.2248, 0.9521, 0.8199], ["Zr", 0.6868, 0.647, 0.6673], ["O", 0.0332, 0.3478, 0.8595], ["O", 0.6839, 0.2549, 0.6907], ["O", 0.8561, 0.167, 0.9603], ["O", 0.6024, 0.5212, 0.8555], ["O", 0.4517, 0.9716, 0.9074], ["Zr", 0.2336, 0.719, 0.7364], ["O", 0.7035, 0.8466, 0.959], ["O", 0.4059, 0.6947, 0.8251], ["O", 0.1253, 0.7315, 0.9053], ["O", 0.0103, 0.4985, 0.6412], ["O", 0.8215, 0.8347, 0.9113], ["O", 0.3788, 0.2015, 0.9645], ["O", 0.6154, 0.8486, 0.8699], ["Zr", 0.4969, 0.1574, 0.6677], ["O", 0.8234, 0.1547, 0.6403], ["O", 0.3207, 0.6721, 0.9051], ["O", 0.29, 0.4601, 0.6993], ["O", 0.6521, 0.2432, 0.9073], ["O", 0.1946, 0.1634, 0.8507], ["O", 0.9594, 0.48, 0.9588], ["Zr", 0.4459, 0.5764, 0.7321], ["O", 0.4695, 0.2933, 0.6952], ["Zr", 0.6325, 0.4056, 0.7234], ["Zr", 0.8281, 0.2924, 0.9317], ["Zr", 0.5201, 0.6463, 0.86], ["O", 0.9557, 0.3751, 0.6908], ["O", 0.79, 0.3192, 0.7926], ["O", 0.5061, 0.539, 0.9599], ["Zr", 0.5445, 0.7652, 0.7894], ["O", 0.1635, 0.6512, 0.844], ["O", 0.3107, 0.6534, 0.6433], ["O", 0.3575, 0.188, 0.6432], ["Zr", 0.3005, 0.8173, 0.8198], ["O", 0.3555, 0.3854, 0.8104], ["O", 0.4206, 0.7398, 0.7248], ["Zr", 0.1492, 0.4868, 0.6724], ["O", 0.3273, 0.6634, 0.9597], ["O", 0.1884, 0.6736, 0.6913], ["O", 0.1053, 0.523, 0.7428], ["O", 0.4266, 0.9434, 0.8513], ["Zr", 0.6082, 0.0163, 0.8754], ["O", 0.6423, 0.7606, 0.7524], ["La", 0.0565, 0.8686, 0.7763], ["Zr", 0.2048, 0.1716, 0.9405], ["O", 0.6706, 0.2837, 0.9601], ["O", 0.2136, 0.3435, 0.9615], ["O", 0.1429, 0.4158, 0.9107], ["O", 0.5542, 0.4641, 0.755], ["O", 0.9917, 0.9958, 0.6436], ["O", 0.4892, 0.9935, 0.6418], ["O", 0.7232, 0.1279, 0.8398], ["Zr", 0.9543, 0.627, 0.933], ["O", 0.1394, 0.7815, 0.9595], ["O", 0.3179, 0.3267, 0.9102], ["O", 0.3538, 0.9855, 0.6892], ["O", 0.0208, 0.0286, 0.9613], ["O", 0.7766, 0.5369, 0.6921], ["O", 0.279, 0.0495, 0.9222], ["Zr", 0.3064, 0.8064, 0.9336], ["O", 0.8075, 0.074, 0.6991], ["O", 0.7615, 0.0859, 0.7536], ["O", 0.5191, 0.6074, 0.9048], ["O", 0.1817, 0.723, 0.7814], ["Zr", 0.8616, 0.0057, 0.9315], ["O", 0.8364, 0.6694, 0.9615], ["Zr", 0.6539, 0.3979, 0.8788], ["O", 0.4558, 0.9757, 0.9618], ["Zr", 0.2563, 0.4907, 0.8151], ["O", 0.3759, 0.5871, 0.7751], ["O", 0.6398, 0.7029, 0.816], ["O", 0.185, 0.3536, 0.645], ["Zr", 0.6092, 0.1399, 0.7817], ["O", 0.475, 0.2273, 0.8693], ["Zr", 0.4862, 0.1384, 0.9366], ["Zr", 0.8304, 0.4316, 0.6646], ["O", 0.809, 0.8382, 0.6909], ["O", 0.1423, 0.8368, 0.733], ["Zr", 0.9668, 0.5027, 0.7735], ["O", 0.8292, 0.4229, 0.7392], ["O", 0.9313, 0.4653, 0.9038], ["O", 0.7834, 0.1075, 0.9069], ["O", 0.3045, 0.4892, 0.8595], ["La", 0.6492, 0.4908, 0.8046], ["Zr", 0.8282, 0.0001, 0.6598], ["Zr", 0.7972, 0.2339, 0.722], ["O", 0.1697, 0.8394, 0.6425], ["La", 0.0889, 0.9318, 0.6924], ["O", 0.0529, 0.1211, 0.9081], ["Zr", 0.3154, 0.825, 0.6623], ["Zr", 0.7895, 0.9299, 0.7303], ["O", 0.1683, 0.1073, 0.7818], ["O", 0.1708, 0.1553, 0.6914], ["O", 0.6783, 0.8136, 0.6422], ["O", 0.8218, 0.6202, 0.6416], ["O", 0.75, 0.5462, 0.9129], ["O", 0.9626, 0.9464, 0.7393]]}, "structure_after_r2scan": {"lattice_angstrom": [[9.567, 5.524, 0.0], [-9.567, 5.524, 0.0], [0.0, 0.0, 46.539]], "sites_fractional": [["Ga", 0.0015, 0.5018, 0.6013], ["Ga", 0.1632, 0.8348, 0.6025], ["Ga", 0.9983, 0.9994, 0.604], ["Ga", 0.1655, 0.3352, 0.6047], ["Ga", 0.3296, 0.6635, 0.6038], ["Ga", 0.3332, 0.1693, 0.6034], ["Ga", 0.4991, 0.4998, 0.6049], ["Ga", 0.664, 0.8295, 0.602], ["Ga", 0.4998, 0.001, 0.6022], ["Ga", 0.6632, 0.3319, 0.6002], ["Ga", 0.8319, 0.6623, 0.6028], ["Ga", 0.8311, 0.1686, 0.6014], ["N", 0.1671, 0.6697, 0.5888], ["N", 0.3319, 0.0021, 0.5893], ["N", 0.165, 0.1678, 0.5905], ["N", 0.333, 0.4998, 0.59], ["N", 0.4971, 0.8313, 0.5899], ["N", 0.4975, 0.3353, 0.5888], ["N", 0.6652, 0.6636, 0.5893], ["N", 0.8314, 0.9986, 0.589], ["N", 0.6635, 0.1651, 0.5878], ["N", 0.8331, 0.4979, 0.5882], ["N", 0.9963, 0.8325, 0.5895], ["N", 0.0015, 0.3342, 0.589], ["Ga", 0.1673, 0.6674, 0.5471], ["Ga", 0.3332, 0.0007, 0.5473], ["Ga", 0.1664, 0.1671, 0.5479], ["Ga", 0.3335, 0.4999, 0.5479], ["Ga", 0.4994, 0.8328, 0.5474], ["Ga", 0.4992, 0.334, 0.5471], ["Ga", 0.6662, 0.6656, 0.5474], ["Ga", 0.8334, 0.9995, 0.5473], ["Ga", 0.6662, 0.1661, 0.5464], ["Ga", 0.8336, 0.5001, 0.5466], ["Ga", 0.9994, 0.8333, 0.5474], ["Ga", 0.0009, 0.3334, 0.5471], ["N", 0.0, 0.5, 0.5333], ["N", 0.1667, 0.8333, 0.5333], ["N", 0.0, 0.0, 0.5333], ["N", 0.1667, 0.3333, 0.5333], ["N", 0.3333, 0.6667, 0.5333], ["N", 0.3333, 0.1667, 0.5333], ["N", 0.5, 0.5, 0.5333], ["N", 0.6667, 0.8333, 0.5333], ["N", 0.5, 0.0, 0.5333], ["N", 0.6667, 0.3333, 0.5333], ["N", 0.8333, 0.6667, 0.5333], ["N", 0.8333, 0.1667, 0.5333], ["Ga", 0.0, 0.5, 0.4913], ["Ga", 0.1667, 0.8333, 0.4913], ["Ga", 0.0, 0.0, 0.4913], ["Ga", 0.1667, 0.3333, 0.4913], ["Ga", 0.3333, 0.6667, 0.4913], ["Ga", 0.3333, 0.1667, 0.4913], ["Ga", 0.5, 0.5, 0.4913], ["Ga", 0.6667, 0.8333, 0.4913], ["Ga", 0.5, 0.0, 0.4913], ["Ga", 0.6667, 0.3333, 0.4913], ["Ga", 0.8333, 0.6667, 0.4913], ["Ga", 0.8333, 0.1667, 0.4913], ["N", 0.1667, 0.6667, 0.4775], ["N", 0.3333, 1.0, 0.4775], ["N", 0.1667, 0.1667, 0.4775], ["N", 0.3333, 0.5, 0.4775], ["N", 0.5, 0.8333, 0.4775], ["N", 0.5, 0.3333, 0.4775], ["N", 0.6667, 0.6667, 0.4775], ["N", 0.8333, 1.0, 0.4775], ["N", 0.6667, 0.1667, 0.4775], ["N", 0.8333, 0.5, 0.4775], ["N", 0.0, 0.8333, 0.4775], ["N", 1.0, 0.3333, 0.4775], ["Ga", 0.1667, 0.6667, 0.4355], ["Ga", 0.3333, 1.0, 0.4355], ["Ga", 0.1667, 0.1667, 0.4355], ["Ga", 0.3333, 0.5, 0.4355], ["Ga", 0.5, 0.8333, 0.4355], ["Ga", 0.5, 0.3333, 0.4355], ["Ga", 0.6667, 0.6667, 0.4355], ["Ga", 0.8333, 1.0, 0.4355], ["Ga", 0.6667, 0.1667, 0.4355], ["Ga", 0.8333, 0.5, 0.4355], ["Ga", 0.0, 0.8333, 0.4355], ["Ga", 1.0, 0.3333, 0.4355], ["N", 0.0, 0.5, 0.4217], ["N", 0.1667, 0.8333, 0.4217], ["N", 0.0, 0.0, 0.4217], ["N", 0.1667, 0.3333, 0.4217], ["N", 0.3333, 0.6667, 0.4217], ["N", 0.3333, 0.1667, 0.4217], ["N", 0.5, 0.5, 0.4217], ["N", 0.6667, 0.8333, 0.4217], ["N", 0.5, 0.0, 0.4217], ["N", 0.6667, 0.3333, 0.4217], ["N", 0.8333, 0.6667, 0.4217], ["N", 0.8333, 0.1667, 0.4217], ["Ga", 0.0, 0.5, 0.3797], ["Ga", 0.1667, 0.8333, 0.3797], ["Ga", 0.0, 0.0, 0.3797], ["Ga", 0.1667, 0.3333, 0.3797], ["Ga", 0.3333, 0.6667, 0.3797], ["Ga", 0.3333, 0.1667, 0.3797], ["Ga", 0.5, 0.5, 0.3797], ["Ga", 0.6667, 0.8333, 0.3797], ["Ga", 0.5, 0.0, 0.3797], ["Ga", 0.6667, 0.3333, 0.3797], ["Ga", 0.8333, 0.6667, 0.3797], ["Ga", 0.8333, 0.1667, 0.3797], ["N", 0.1667, 0.6667, 0.3659], ["N", 0.3333, 1.0, 0.3659], ["N", 0.1667, 0.1667, 0.3659], ["N", 0.3333, 0.5, 0.3659], ["N", 0.5, 0.8333, 0.3659], ["N", 0.5, 0.3333, 0.3659], ["N", 0.6667, 0.6667, 0.3659], ["N", 0.8333, 1.0, 0.3659], ["N", 0.6667, 0.1667, 0.3659], ["N", 0.8333, 0.5, 0.3659], ["N", 0.0, 0.8333, 0.3659], ["N", 1.0, 0.3333, 0.3659], ["H", 0.3333, 1.0, 0.344], ["H", 0.1667, 0.1667, 0.344], ["H", 0.3333, 0.5, 0.344], ["H", 0.5, 0.8333, 0.344], ["H", 0.6667, 0.6667, 0.344], ["H", 0.6667, 0.1667, 0.344], ["H", 0.8333, 0.5, 0.344], ["H", 0.0, 0.8333, 0.344], ["H", 1.0, 0.3333, 0.344], ["Ga", 0.9973, 0.4986, 0.9989], ["Ga", 0.1625, 0.8281, 0.999], ["Ga", 0.0023, 0.0024, 0.0007], ["Ga", 0.1721, 0.337, 0.0002], ["Ga", 0.3334, 0.6658, 1.0], ["Ga", 0.3407, 0.1719, 0.0033], ["Ga", 0.5012, 0.504, 0.9989], ["Ga", 0.6709, 0.8359, 0.9986], ["Ga", 0.4967, 0.9967, 0.0011], ["Ga", 0.6687, 0.3299, 0.9994], ["Ga", 0.8333, 0.6675, 0.0011], ["Ga", 0.8364, 0.1664, 0.9998], ["N", 0.165, 0.6635, 0.0134], ["N", 0.3291, 0.9967, 0.0141], ["N", 0.1701, 0.1691, 0.0143], ["N", 0.3364, 0.5028, 0.0143], ["N", 0.5021, 0.8324, 0.013], ["N", 0.5087, 0.3412, 0.0141], ["N", 0.6678, 0.6693, 0.0137], ["N", 0.8355, 0.001, 0.0139], ["N", 0.6667, 0.1625, 0.0138], ["N", 0.8324, 0.4986, 0.0136], ["N", 0.0013, 0.8348, 0.0136], ["N", 0.0028, 0.3352, 0.013], ["Ga", 0.1662, 0.6659, 0.0554], ["Ga", 0.3321, 0.9987, 0.056], ["Ga", 0.1667, 0.1671, 0.056], ["Ga", 0.3341, 0.5005, 0.0557], ["Ga", 0.5007, 0.8329, 0.0553], ["Ga", 0.5025, 0.336, 0.0559], ["Ga", 0.6665, 0.6671, 0.0554], ["Ga", 0.8331, 0.9999, 0.0556], ["Ga", 0.6669, 0.1662, 0.0557], ["Ga", 0.8331, 0.4995, 0.0555], ["Ga", 0.0006, 0.8337, 0.0556], ["Ga", 0.0006, 0.334, 0.0553], ["N", 0.0, 0.5, 0.0696], ["N", 0.1667, 0.8333, 0.0696], ["N", 0.0, 0.0, 0.0696], ["N", 0.1667, 0.3333, 0.0696], ["N", 0.3333, 0.6667, 0.0696], ["N", 0.3333, 0.1667, 0.0696], ["N", 0.5, 0.5, 0.0696], ["N", 0.6667, 0.8333, 0.0696], ["N", 0.5, 0.0, 0.0696], ["N", 0.6667, 0.3333, 0.0696], ["N", 0.8333, 0.6667, 0.0696], ["N", 0.8333, 0.1667, 0.0696], ["Ga", 0.0, 0.5, 0.1116], ["Ga", 0.1667, 0.8333, 0.1116], ["Ga", 0.0, 0.0, 0.1116], ["Ga", 0.1667, 0.3333, 0.1116], ["Ga", 0.3333, 0.6667, 0.1116], ["Ga", 0.3333, 0.1667, 0.1116], ["Ga", 0.5, 0.5, 0.1116], ["Ga", 0.6667, 0.8333, 0.1116], ["Ga", 0.5, 0.0, 0.1116], ["Ga", 0.6667, 0.3333, 0.1116], ["Ga", 0.8333, 0.6667, 0.1116], ["Ga", 0.8333, 0.1667, 0.1116], ["N", 0.1667, 0.6667, 0.1254], ["N", 0.3333, 1.0, 0.1254], ["N", 0.1667, 0.1667, 0.1254], ["N", 0.3333, 0.5, 0.1254], ["N", 0.5, 0.8333, 0.1254], ["N", 0.5, 0.3333, 0.1254], ["N", 0.6667, 0.6667, 0.1254], ["N", 0.8333, 1.0, 0.1254], ["N", 0.6667, 0.1667, 0.1254], ["N", 0.8333, 0.5, 0.1254], ["N", 0.0, 0.8333, 0.1254], ["N", 1.0, 0.3333, 0.1254], ["Ga", 0.1667, 0.6667, 0.1674], ["Ga", 0.3333, 1.0, 0.1674], ["Ga", 0.1667, 0.1667, 0.1674], ["Ga", 0.3333, 0.5, 0.1674], ["Ga", 0.5, 0.8333, 0.1674], ["Ga", 0.5, 0.3333, 0.1674], ["Ga", 0.6667, 0.6667, 0.1674], ["Ga", 0.8333, 1.0, 0.1674], ["Ga", 0.6667, 0.1667, 0.1674], ["Ga", 0.8333, 0.5, 0.1674], ["Ga", 0.0, 0.8333, 0.1674], ["Ga", 1.0, 0.3333, 0.1674], ["N", 0.0, 0.5, 0.1812], ["N", 0.1667, 0.8333, 0.1812], ["N", 0.0, 0.0, 0.1812], ["N", 0.1667, 0.3333, 0.1812], ["N", 0.3333, 0.6667, 0.1812], ["N", 0.3333, 0.1667, 0.1812], ["N", 0.5, 0.5, 0.1812], ["N", 0.6667, 0.8333, 0.1812], ["N", 0.5, 0.0, 0.1812], ["N", 0.6667, 0.3333, 0.1812], ["N", 0.8333, 0.6667, 0.1812], ["N", 0.8333, 0.1667, 0.1812], ["Ga", 0.0, 0.5, 0.2232], ["Ga", 0.1667, 0.8333, 0.2232], ["Ga", 0.0, 0.0, 0.2232], ["Ga", 0.1667, 0.3333, 0.2232], ["Ga", 0.3333, 0.6667, 0.2232], ["Ga", 0.3333, 0.1667, 0.2232], ["Ga", 0.5, 0.5, 0.2232], ["Ga", 0.6667, 0.8333, 0.2232], ["Ga", 0.5, 0.0, 0.2232], ["Ga", 0.6667, 0.3333, 0.2232], ["Ga", 0.8333, 0.6667, 0.2232], ["Ga", 0.8333, 0.1667, 0.2232], ["N", 0.1667, 0.6667, 0.237], ["N", 0.3333, 1.0, 0.237], ["N", 0.1667, 0.1667, 0.237], ["N", 0.3333, 0.5, 0.237], ["N", 0.5, 0.8333, 0.237], ["N", 0.5, 0.3333, 0.237], ["N", 0.6667, 0.6667, 0.237], ["N", 0.8333, 1.0, 0.237], ["N", 0.6667, 0.1667, 0.237], ["N", 0.8333, 0.5, 0.237], ["N", 0.0, 0.8333, 0.237], ["N", 1.0, 0.3333, 0.237], ["H", 0.3333, 1.0, 0.2589], ["H", 0.1667, 0.1667, 0.2589], ["H", 0.3333, 0.5, 0.2589], ["H", 0.5, 0.8333, 0.2589], ["H", 0.6667, 0.6667, 0.2589], ["H", 0.6667, 0.1667, 0.2589], ["H", 0.8333, 0.5, 0.2589], ["H", 0.0, 0.8333, 0.2589], ["H", 1.0, 0.3333, 0.2589], ["Zr", 0.3352, 0.5173, 0.931], ["Zr", 0.1311, 0.5644, 0.8836], ["O", 0.6556, 0.3183, 0.6396], ["O", 0.561, 0.5745, 0.7032], ["Zr", 0.6801, 0.6722, 0.9335], ["O", 0.5041, 0.5071, 0.645], ["O", 0.8762, 0.6277, 0.7872], ["O", 0.7786, 0.4266, 0.8476], ["Zr", 0.1567, 0.2857, 0.8799], ["Zr", 0.3133, 0.3269, 0.6732], ["Zr", 0.869, 0.3227, 0.8333], ["O", 0.5902, 0.2079, 0.7427], ["O", 0.491, 0.2243, 0.7996], ["La", 0.2695, 0.0146, 0.874], ["Zr", 0.293, 0.1848, 0.8127], ["O", 0.0443, 0.4247, 0.8028], ["O", 0.4842, 0.93, 0.7907], ["O", 0.217, 0.9566, 0.8205], ["Zr", 0.6791, 0.6532, 0.6676], ["O", 0.0285, 0.3515, 0.8593], ["O", 0.6771, 0.263, 0.6907], ["O", 0.8529, 0.17, 0.9602], ["O", 0.5937, 0.5242, 0.8555], ["O", 0.4476, 0.9755, 0.9077], ["Zr", 0.2227, 0.7239, 0.7366], ["O", 0.7011, 0.8488, 0.9591], ["O", 0.3995, 0.7011, 0.8253], ["O", 0.1241, 0.7359, 0.9053], ["O", 0.0019, 0.5016, 0.6411], ["O", 0.8187, 0.8382, 0.9112], ["O", 0.3744, 0.2037, 0.9645], ["O", 0.6088, 0.8538, 0.8705], ["Zr", 0.4904, 0.1635, 0.6679], ["O", 0.8188, 0.1589, 0.6402], ["O", 0.319, 0.6759, 0.9053], ["O", 0.28, 0.4657, 0.6992], ["O", 0.647, 0.2476, 0.9073], ["O", 0.19, 0.1664, 0.8516], ["O", 0.9553, 0.4815, 0.9591], ["Zr", 0.4358, 0.5831, 0.7323], ["O", 0.4615, 0.2983, 0.6953], ["Zr", 0.6228, 0.4111, 0.7238], ["Zr", 0.8232, 0.2952, 0.9317], ["Zr", 0.5135, 0.6518, 0.8602], ["O", 0.9474, 0.3847, 0.691], ["O", 0.7822, 0.3253, 0.7929], ["O", 0.5047, 0.5401, 0.9598], ["Zr", 0.5368, 0.7723, 0.7899], ["O", 0.158, 0.6551, 0.8439], ["O", 0.3051, 0.6601, 0.6436], ["O", 0.3522, 0.1949, 0.6433], ["Zr", 0.2938, 0.8235, 0.8199], ["O", 0.3454, 0.3906, 0.8109], ["O", 0.4082, 0.7444, 0.7242], ["Zr", 0.1407, 0.4925, 0.6724], ["O", 0.3262, 0.6664, 0.9599], ["O", 0.1789, 0.6788, 0.6912], ["O", 0.0934, 0.5279, 0.7429], ["O", 0.4189, 0.9456, 0.8517], ["Zr", 0.6033, 0.0226, 0.8755], ["O", 0.6291, 0.769, 0.7521], ["La", 0.0496, 0.8759, 0.7769], ["Zr", 0.2004, 0.1744, 0.9404], ["O", 0.6659, 0.2843, 0.9604], ["O", 0.2118, 0.3467, 0.9615], ["O", 0.1407, 0.4197, 0.9108], ["O", 0.5467, 0.4742, 0.755], ["O", 0.9844, 0.9991, 0.6437], ["O", 0.484, 0.9989, 0.6422], ["O", 0.7188, 0.1327, 0.84], ["Zr", 0.9525, 0.6292, 0.933], ["O", 0.1375, 0.7823, 0.9598], ["O", 0.3132, 0.3289, 0.9101], ["O", 0.3474, 0.9923, 0.6895], ["O", 0.0175, 0.0306, 0.9612], ["O", 0.7646, 0.5423, 0.6922], ["O", 0.2736, 0.0501, 0.9227], ["Zr", 0.3039, 0.8091, 0.9337], ["O", 0.802, 0.0829, 0.6993], ["O", 0.7529, 0.0947, 0.7538], ["O", 0.5166, 0.6107, 0.905], ["O", 0.1724, 0.7295, 0.7816], ["Zr", 0.8566, 0.0082, 0.9315], ["O", 0.8339, 0.6706, 0.9615], ["Zr", 0.6441, 0.4006, 0.8789], ["O", 0.4539, 0.9783, 0.9619], ["Zr", 0.2483, 0.4976, 0.8152], ["O", 0.3664, 0.5951, 0.7752], ["O", 0.632, 0.709, 0.8162], ["O", 0.1796, 0.3598, 0.6449], ["Zr", 0.602, 0.1463, 0.7816], ["O", 0.4688, 0.2286, 0.8685], ["Zr", 0.482, 0.1404, 0.9369], ["Zr", 0.8228, 0.4402, 0.6646], ["O", 0.8005, 0.845, 0.6913], ["O", 0.1313, 0.8413, 0.7329], ["Zr", 0.9581, 0.5107, 0.774], ["O", 0.8187, 0.4318, 0.7397], ["O", 0.9311, 0.4684, 0.9042], ["O", 0.7764, 0.1094, 0.9071], ["O", 0.297, 0.4973, 0.8599], ["La", 0.6422, 0.4973, 0.8049], ["Zr", 0.823, 0.0065, 0.6603], ["Zr", 0.791, 0.2437, 0.722], ["O", 0.1654, 0.8445, 0.6423], ["La", 0.0806, 0.9385, 0.6932], ["O", 0.0474, 0.1257, 0.9083], ["Zr", 0.3097, 0.831, 0.6629], ["Zr", 0.7803, 0.9381, 0.7306], ["O", 0.1629, 0.1137, 0.783], ["O", 0.1636, 0.1638, 0.6908], ["O", 0.6733, 0.8207, 0.6422], ["O", 0.8169, 0.6265, 0.642], ["O", 0.7481, 0.5491, 0.9129], ["O", 0.9522, 0.9527, 0.7403]]}, "definitions": "The barrier for holes is the channel's valence edge less the insulator's, and that for electrons is the insulator's conduction edge less the channel's. By our own rule, the glass's valence edge passes over one filled level for every 20 anions, which in oxides usually puts it 0.2 to 0.7 eV under the highest, and with nitrogen can put it further. Its conduction edge passes over up to as many empty levels that are spread over fewer than ten atoms.", "run_times": ["r²SCAN and HSE06 on the channel's crystal (4 atoms): 11 s on 16 vCPUs (Intel Xeon).", "melt, quench and vibrations of the glass with PET-MAD, 6 runs (103 atoms): 1,222 to 3,414 s each on 4 vCPUs (AMD EPYC, Intel Xeon).", "r²SCAN relaxation of the glass in the DFT code, 6 runs (103 atoms): 112 to 885 s each on 16 vCPUs (AMD EPYC, Intel Xeon).", "levels of the glass in the DFT code, once with HSE06 and twice with dielectric-dependent PBE0, 6 runs (103 atoms): 249 to 346 s each on 16 vCPUs (AMD EPYC, Intel Xeon).", "melt and quench of the insulator on the channel with PET-MAD, 10 runs (283 atoms): 774 to 5,680 s each on 16 vCPUs (AMD EPYC, Intel Xeon).", "r²SCAN relaxation of the stack in the DFT code, 10 runs (373 atoms): 333 to 715 s each on 16 vCPUs (AMD EPYC, Intel Xeon)."]}